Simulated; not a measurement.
{"material": "amorphous NbTaO₅ on InP", "family": "amorphous insulators on silicon, germanium and other cubic channels", "design": {"channel": "InP", "host": "Ta", "guest": "Nb", "share": 0.5, "nitrogen": 0}, "what": "one cell of amorphous NbTaO₅", "formula": "Nb14Ta14O70", "method": "Quenched from the melt with the learned potential PET-MAD, which also gave the vibrations, and relaxed with its cell in r²SCAN (our DFT code). The gap with vibrations is from one snapshot, so its difference from the gap at rest is noisy. A gap is at Γ. It passes over one filled level for every 20 anions, and up to as many empty ones that are spread over fewer than ten atoms. Our DFT code is version 0.2.0, and VASP is version 6.6.1, in our patched build r10. PET-MAD gives forces in two ways, as the gradient of its energy and by a quicker direct prediction, which needn't agree with it. This cell was quenched with the gradient, and the glasses in the method's own check against measurements with the direct forces. The optical permittivity is from r²SCAN in VASP.", "check_against_measurements": {"summary": "This method failed its check, against internal photoemission from one group on 12 channels and photoemission from seven groups on silicon. Between channels, a change in the insulator's conduction edge over the channel's valence edge was 0.68 eV off (root mean square), where 0.5 was allowed and predicting no change gives 0.70. A change of insulator was 0.69 eV off for electrons, against 0.64, and 0.87 for holes, against 0.92. Without silica, both were about twice as far off as predicting no change. Against internal photoemission, the conduction edges of insulators other than silica lay 0.5 eV too low on silicon, on average, and 0.5 eV too high on germanium. Barriers for holes were 0.7 eV too high on average, and Al₂O₃'s and HfO₂'s on silicon 0.9 to 2.3 eV too high. Nine of the alloy channels weren't compared, SiGe among them. The channel's gap, which the barrier for electrons subtracts, is unchecked, as are the density, the permittivity and the bonds.", "properties": {}}, "caveats": ["By our own rule, a cell is partly crystallised if its cations' strongest Bragg peak is over half a perfect crystal's. Glassy ones have 0.15 to 0.4 of it, and some lie between.", "The hybrid's gaps of these glasses can miss those of real films by about 2 eV either way. Silica's is 9.9 eV against a measured 8.9 (Afanas'ev and Stesmans, 2000)."], "quench_ps": 13.8, "partly_crystallised": false, "density_g_cm3": 4.993, "optical_permittivity_zz": 3.752, "gap_ev": {"r2scan": 3.635, "hse06": 4.663, "dielectric_dependent_pbe0": 5.575, "dielectric_dependent_pbe0_with_vibrations": 5.137}, "cations": {"Nb": {"anions_around": 5.571, "median_bond_angstrom": 1.953}, "Ta": {"anions_around": 5.286, "median_bond_angstrom": 1.937}}, "largest_force_left_ev_angstrom": 0.049, "structure_from_learned_potential": {"lattice_angstrom": [[11.826, 0.0, 0.0], [0.0, 11.826, 0.0], [0.0, 0.0, 11.826]], "sites_fractional": [["Nb", 0.3262, 0.3546, 0.9384], ["O", 0.5683, 0.1835, 0.1971], ["O", 0.2655, 0.4976, 0.881], ["O", 0.1113, 0.5126, 0.0545], ["Nb", 0.0016, 0.8079, 0.9764], ["Ta", 0.3322, 0.5178, 0.2234], ["O", 0.9219, 0.4128, 0.1649], ["Ta", 0.9218, 0.7021, 0.271], ["O", 0.582, 0.572, 0.0936], ["O", 0.0775, 0.0505, 0.6509], ["O", 0.8334, 0.4151, 0.4841], ["Ta", 0.4046, 0.1191, 0.7707], ["O", 0.9534, 0.311, 0.9476], ["O", 0.1818, 0.3108, 0.9792], ["O", 0.9486, 0.5506, 0.3525], ["Ta", 0.7213, 0.1305, 0.1642], ["Ta", 0.6697, 0.8707, 0.3324], ["O", 0.7878, 0.6273, 0.2127], ["Nb", 0.1649, 0.3286, 0.3578], ["O", 0.4372, 0.0121, 0.8867], ["O", 0.4264, 0.1663, 0.3779], ["O", 0.7715, 0.7421, 0.7534], ["O", 0.7676, 0.4634, 0.9188], ["O", 0.1509, 0.7184, 0.9483], ["O", 0.7236, 0.0166, 0.2762], ["Nb", 0.2072, 0.8476, 0.4521], ["O", 0.94, 0.0938, 0.3943], ["O", 0.3595, 0.2663, 0.8094], ["Ta", 0.6986, 0.8583, 0.0217], ["Nb", 0.0476, 0.3713, 0.0672], ["Nb", 0.526, 0.5723, 0.9428], ["O", 0.6544, 0.829, 0.1672], ["O", 0.2962, 0.8502, 0.8141], ["O", 0.1847, 0.5155, 0.2951], ["Nb", 0.8736, 0.5416, 0.5696], ["Nb", 0.1675, 0.9376, 0.7456], ["O", 0.8455, 0.1086, 0.598], ["Ta", 0.7987, 0.3091, 0.9113], ["O", 0.7978, 0.2507, 0.2762], ["O", 0.9372, 0.6711, 0.9037], ["Nb", 0.6353, 0.5866, 0.2462], ["O", 0.6803, 0.8665, 0.4981], ["O", 0.8401, 0.5238, 0.7184], ["O", 0.5309, 0.9479, 0.3617], ["O", 0.0255, 0.586, 0.5694], ["O", 0.3199, 0.343, 0.2674], ["Ta", 0.4036, 0.8609, 0.9285], ["O", 0.3361, 0.8895, 0.064], ["O", 0.6066, 0.097, 0.5393], ["O", 0.1055, 0.9116, 0.0582], ["O", 0.7301, 0.2471, 0.0339], ["O", 0.8341, 0.8198, 0.3271], ["Ta", 0.9729, 0.0255, 0.5396], ["O", 0.6187, 0.7107, 0.342], ["Ta", 0.8515, 0.3942, 0.315], ["Nb", 0.9873, 0.1567, 0.2597], ["O", 0.2471, 0.0653, 0.7917], ["O", 0.3978, 0.0802, 0.6179], ["O", 0.3997, 0.68, 0.9429], ["O", 0.8605, 0.8797, 0.9849], ["O", 0.5668, 0.8397, 0.9338], ["O", 0.4853, 0.4307, 0.9073], ["O", 0.056, 0.7288, 0.367], ["O", 0.2366, 0.6803, 0.4683], ["O", 0.7352, 0.7011, 0.9861], ["Ta", 0.7741, 0.8211, 0.6166], ["O", 0.5644, 0.1463, 0.7564], ["Nb", 0.2136, 0.9534, 0.1645], ["Nb", 0.4099, 0.2078, 0.2058], ["O", 0.3985, 0.2612, 0.0576], ["Nb", 0.6977, 0.1059, 0.6715], ["O", 0.7676, 0.2271, 0.7802], ["Ta", 0.1153, 0.5864, 0.4317], ["O", 0.7138, 0.9549, 0.7065], ["O", 0.1889, 0.1968, 0.4148], ["O", 0.3349, 0.9377, 0.4622], ["Ta", 0.7921, 0.6197, 0.8604], ["O", 0.6194, 0.6039, 0.8263], ["O", 0.1555, 0.4279, 0.4813], ["O", 0.9947, 0.3099, 0.3558], ["O", 0.0488, 0.8887, 0.8369], ["O", 0.4692, 0.5438, 0.2906], ["O", 0.1037, 0.0553, 0.2309], ["O", 0.2269, 0.8549, 0.2792], ["O", 0.6966, 0.4532, 0.3056], ["O", 0.1851, 0.8483, 0.616], ["O", 0.0847, 0.9433, 0.4458], ["Nb", 0.2402, 0.607, 0.997], ["O", 0.3251, 0.0807, 0.1833], ["O", 0.2866, 0.6533, 0.1492], ["Ta", 0.4619, 0.049, 0.4681], ["O", 0.1021, 0.2766, 0.1869], ["O", 0.6922, 0.0213, 0.0498], ["O", 0.8929, 0.116, 0.1434], ["O", 0.9145, 0.8824, 0.5873], ["O", 0.7941, 0.6745, 0.5381], ["O", 0.9819, 0.7381, 0.1312], ["O", 0.3489, 0.4691, 0.074]]}, "structure_after_r2scan": {"lattice_angstrom": [[11.701, -0.15, -0.124], [-0.15, 11.867, -0.319], [-0.124, -0.319, 11.877]], "sites_fractional": [["Nb", 0.3398, 0.3598, 0.9459], ["O", 0.572, 0.1837, 0.201], ["O", 0.2636, 0.4907, 0.8903], ["O", 0.1085, 0.509, 0.0569], ["Nb", 0.0014, 0.8025, 0.9728], ["Ta", 0.3323, 0.527, 0.234], ["O", 0.9237, 0.407, 0.1595], ["Ta", 0.9253, 0.71, 0.2698], ["O", 0.5682, 0.5932, 0.1032], ["O", 0.0752, 0.0505, 0.6569], ["O", 0.8302, 0.4202, 0.4721], ["Ta", 0.4063, 0.1108, 0.7734], ["O", 0.957, 0.3006, 0.948], ["O", 0.191, 0.3078, 0.9821], ["O", 0.952, 0.5568, 0.353], ["Ta", 0.7225, 0.1292, 0.161], ["Ta", 0.676, 0.8777, 0.3328], ["O", 0.7908, 0.6285, 0.2159], ["Nb", 0.1724, 0.3318, 0.3589], ["O", 0.4414, 0.9963, 0.8774], ["O", 0.4276, 0.1669, 0.3793], ["O", 0.7774, 0.738, 0.7494], ["O", 0.7683, 0.4569, 0.9086], ["O", 0.1462, 0.7105, 0.9589], ["O", 0.7246, 0.0207, 0.2724], ["Nb", 0.2015, 0.847, 0.4406], ["O", 0.9421, 0.1023, 0.4013], ["O", 0.3723, 0.2596, 0.8215], ["Ta", 0.6953, 0.8526, 0.0199], ["Nb", 0.0583, 0.3619, 0.0667], ["Nb", 0.5407, 0.6065, 0.9402], ["O", 0.6644, 0.8277, 0.1653], ["O", 0.2782, 0.8384, 0.8152], ["O", 0.1796, 0.5134, 0.2926], ["Nb", 0.8738, 0.5465, 0.56], ["Nb", 0.1593, 0.9287, 0.7436], ["O", 0.8438, 0.1007, 0.6002], ["Ta", 0.7999, 0.305, 0.9165], ["O", 0.8023, 0.249, 0.2757], ["O", 0.9285, 0.662, 0.906], ["Nb", 0.6324, 0.5899, 0.2463], ["O", 0.6952, 0.8757, 0.4954], ["O", 0.837, 0.5199, 0.7054], ["O", 0.5342, 0.9487, 0.3633], ["O", 0.0288, 0.5925, 0.5693], ["O", 0.3275, 0.3481, 0.2779], ["Ta", 0.3921, 0.8551, 0.927], ["O", 0.3309, 0.8952, 0.0615], ["O", 0.605, 0.0952, 0.5453], ["O", 0.1011, 0.9186, 0.0491], ["O", 0.729, 0.2418, 0.0348], ["O", 0.8434, 0.8303, 0.3276], ["Ta", 0.9732, 0.024, 0.5406], ["O", 0.6215, 0.7203, 0.3395], ["Ta", 0.8515, 0.4007, 0.3027], ["Nb", 0.9835, 0.1629, 0.2688], ["O", 0.2481, 0.0542, 0.7958], ["O", 0.396, 0.0835, 0.6183], ["O", 0.3894, 0.6784, 0.9429], ["O", 0.8538, 0.8665, 0.986], ["O", 0.5555, 0.8144, 0.9351], ["O", 0.4839, 0.4607, 0.9277], ["O", 0.0627, 0.734, 0.3715], ["O", 0.2437, 0.6846, 0.4597], ["O", 0.7123, 0.6822, 0.9754], ["Ta", 0.7773, 0.8219, 0.6182], ["O", 0.5683, 0.135, 0.766], ["Nb", 0.2076, 0.9635, 0.1636], ["Nb", 0.4148, 0.2152, 0.2105], ["O", 0.4102, 0.2712, 0.0665], ["Nb", 0.6985, 0.099, 0.6765], ["O", 0.7721, 0.2218, 0.7826], ["Ta", 0.1163, 0.587, 0.4325], ["O", 0.714, 0.9495, 0.7125], ["O", 0.1821, 0.199, 0.4104], ["O", 0.3333, 0.9385, 0.4559], ["Ta", 0.7863, 0.6094, 0.8436], ["O", 0.6145, 0.5935, 0.805], ["O", 0.1676, 0.4384, 0.4825], ["O", 0.9976, 0.3206, 0.3531], ["O", 0.0395, 0.8716, 0.8313], ["O", 0.4743, 0.5454, 0.3037], ["O", 0.0981, 0.0577, 0.2331], ["O", 0.2201, 0.8628, 0.2708], ["O", 0.6961, 0.4504, 0.2868], ["O", 0.1807, 0.8507, 0.6072], ["O", 0.0824, 0.9468, 0.4426], ["Nb", 0.2397, 0.6037, 0.0065], ["O", 0.3216, 0.0914, 0.1778], ["O", 0.2928, 0.6587, 0.1598], ["Ta", 0.4597, 0.0512, 0.466], ["O", 0.1076, 0.2757, 0.1898], ["O", 0.683, 0.0131, 0.0453], ["O", 0.893, 0.1141, 0.1436], ["O", 0.9208, 0.8792, 0.5911], ["O", 0.7906, 0.6744, 0.5319], ["O", 0.9837, 0.7448, 0.1333], ["O", 0.3345, 0.4656, 0.0894]]}, "run_times": ["r²SCAN and HSE06 on the channel's crystal in our DFT code (8 atoms): 28 s on 16 vCPUs (AMD EPYC).", "melt and quench of the insulator on the channel with PET-MAD, 10 runs (233 atoms): 702 to 1,533 s each on 16 vCPUs (AMD EPYC, Intel Xeon).", "r²SCAN relaxation of the stack in our DFT code, 10 runs (233 atoms): 238 to 518 s each on 16 vCPUs (AMD EPYC, Intel Xeon).", "melt, quench and vibrations of the glass with PET-MAD, on its energy's gradient, 6 runs (98 atoms): 2,170 to 2,388 s each on 4 vCPUs (Intel Xeon).", "r²SCAN relaxation of the glass in our DFT code, 6 runs (98 atoms): 150 to 991 s each on 16 vCPUs (AMD EPYC, Intel Xeon).", "levels of the glass in our DFT code, once with HSE06 and twice with dielectric-dependent PBE0, 6 runs (98 atoms): 234 to 386 s each on 16 vCPUs (AMD EPYC)."]}